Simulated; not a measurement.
{"formula": "CeAgVO5", "space_group": "C2/c", "property": "band gap", "method": {"name": "HSE06, without phonons or spin–orbit coupling, but for the values that name the coupling", "program": "dft", "known_error": "In our three tests on gaps that end in an empty f level, HSE06 without spin–orbit coupling lay 0 to 1.1 eV above the measured optical gap."}, "notes": ["HSE06's band edges were sought on its k-mesh, at points where the ground state's bands lie at or near their edges, and where its own levels pointed to a narrower gap. So a place that symmetry doesn't fix is usually taken from those bands, and is only rough.", "The change that spin–orbit coupling makes to the gap is from HSE06 made self-consistent with it.", "Coordinates of k are in the reciprocal axes of the conventional cell."], "structure": {"cell": {"a": 8.134, "b": 9.016, "c": 8.131, "beta": 116.92}, "sites": [["Ag", "4e", 0, 0.3184, 0.25], ["Ce", "4a", 0, 0, 0], ["V", "4e", 0, 0.6475, 0.25], ["O", "4e", 0, 0.0777, 0.25], ["O", "8f", 0.0398, 0.2435, 0.601], ["O", "8f", 0.1876, 0.4654, 0.871]], "relaxed_in": "r²SCAN", "starting_structure": "a calculated one from the Alexandria database"}, "values": {"band_gap_eV": 3.19, "gap_type": "indirect", "valence_top_at": "zone-boundary point k = (0.5, 0.5, −0.5)", "conduction_bottom_at": "zone-boundary point k = (0, 1, 0)", "least_direct_gap_eV": 3.31, "least_direct_gap_at": "near k = (0.33, 0.6, −0.33)", "band_gap_with_spin_orbit_eV": 3.09, "least_direct_gap_with_spin_orbit_eV": 3.17}, "ground_state": {"method": "r²SCAN", "program": "dft", "energy_above_hull_meV_per_atom": 61, "band_gap_eV": 1.72, "magnetic_order": "none"}, "run_times": {"this_property": ["HSE06 single point with band energies, 2 runs (16 atoms, bands at 6 k-points): 2.0 min (3×3×3 k-mesh) and 3.7 min (45 k-points) on 16 vCPUs.", "r²SCAN+SOC single point with band energies (16 atoms, 30 k-points, with a search for the band edges over many further k-points): 24 s on 16 vCPUs (Intel Xeon).", "HSE06+SOC single point with band energies (16 atoms, 3×3×3 k-mesh, bands at 3 k-points): 6.8 min on 32 vCPUs (Intel Xeon).", "Together these used 5.2 vCPU-hours."]}}